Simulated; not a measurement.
{"formula": "BaZrTe3", "space_group": "Pnma", "property": "band gap", "method": {"name": "HSE06, without phonons or spin–orbit coupling, but for the values that name the coupling", "program": "dft", "known_error": "In our tests on 27 semiconductors to which it gave under 1 eV, HSE06 missed the measured gap by 0.2 eV on average."}, "notes": ["HSE06's band edges were sought on its k-mesh, at points where the ground state's bands lie at or near their edges, and where its own levels pointed to a narrower gap. So a place that symmetry doesn't fix is usually taken from those bands, and is only rough.", "The change that spin–orbit coupling makes to the gap is from HSE06 made self-consistent with it.", "In our tests on 16 gaps under 4 eV, HSE06 with the coupling was 0.2 eV narrower than measured on average, and it can be 1 eV narrower in an ionic crystal.", "Coordinates of k are in the reciprocal axes of the conventional cell.", "The remaining notes are on the crystal's structure and ground state.", "The ground state's band edges weren't searched for again with spin–orbit coupling, so its gap with that may be too wide. The ground state's two gaps alone don't show whether spin–orbit coupling has inverted the bands."], "caution": "Some of these results are doubtful; see the notes after them.", "values": {"band_gap_eV": 0.31, "gap_type": "indirect", "valence_top_at": "Γ", "conduction_bottom_at": "near k = (0.17, 0, 0)", "least_direct_gap_eV": 0.35, "least_direct_gap_at": "Γ", "band_gap_with_spin_orbit_eV": 0.2, "least_direct_gap_with_spin_orbit_eV": 0.25}, "structure": {"cell": {"a": 9.717, "b": 4.301, "c": 16.042}, "sites": [["Ba", "4c", 0.0661, 0.25, 0.1742], ["Zr", "4c", 0.3377, 0.25, 0.9422], ["Te", "4c", 0.2121, 0.25, 0.7841], ["Te", "4c", 0.3368, 0.25, 0.5062], ["Te", "4c", 0.4719, 0.25, 0.1081]], "relaxed_in": "r²SCAN+rVV10", "starting_structure": "a calculated one from the Alexandria database"}, "ground_state": {"method": "r²SCAN+rVV10", "program": "dft", "energy_above_hull_meV_per_atom": 0, "band_gap_eV": 0.16, "band_gap_with_spin_orbit_eV": 0.1, "magnetic_order": "none"}, "notes_on_the_results": {"notes": ["At their nearest, the two edges' k-points lie 0.11 Å⁻¹ apart.", "In so narrow a gap the coupling may have inverted the bands, which this calculation doesn't check."]}, "run_times": {"this_property": ["HSE06 single point with band energies, 8 runs (20 atoms): from 39 s to 1.7 min (both of those: 24 k-points, bands at 4 k-points) on 32 vCPUs, summing to 8.7 min.", "HSE06 single point with band energies, 5 runs (20 atoms, 6 k-points): from 35 s (bands at 5 k-points) to 3.4 min (bands at 6 k-points) on 16 vCPUs, summing to 7.3 min.", "HSE06+SOC single point with band energies, 4 runs (20 atoms, 18 k-points): from 20 min (bands at 3 k-points) to 35 min (bands at 12 k-points) on 8 vCPUs (AMD EPYC), summing to 1.8 h.", "Together these used 21 vCPU-hours."]}}